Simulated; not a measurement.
{"formula": "Sc2Rh5ZnB2", "space_group": "P4/mbm", "property": "Bader charges", "method": {"name": "r²SCAN, with Bader's analysis of the density", "program": "our DFT code", "known_error": "In our tests on over 100 crystals, our DFT code's and VASP's mean charges of an element differed by 0.01 e in the median, and by about 0.3 e at most, in perchlorates, where our DFT code's match a calculation with all the electrons."}, "notes": ["Sites are numbered by element in the order of the structure's list, and are given only where an element's atoms differ by 0.05 e or more.", "A Bader charge is not an oxidation state: in a salt it's usually smaller, and in an alloy it also counts how the atoms share the space.", "Our own script averages the atoms' charges, and gives any maximum of the density on a bond between two like atoms of a non-metal or metalloid to those atoms.", "Electrons between the atoms, as in an electride, count as an atom's unless the density has a maximum there."], "structure": {"cell": {"a": 9.277, "c": 3.038}, "sites": [["Sc", "4g", 0.1754, 0.6754, 0], ["Rh", "2c", 0, 0.5, 0.5], ["Rh", "8j", 0.0705, 0.2169, 0.5], ["Zn", "2a", 0, 0, 0], ["B", "4g", 0.374, 0.874, 0]], "relaxed_in": "r²SCAN", "starting_structure": "a calculated one from the Materials Cloud three-dimensional crystals database, as copied in the data set Massive Atomic Diversity"}, "values": {"mean_charges_e": {"Sc": 1.64, "Rh": -0.67, "Zn": 0.27, "B": -0.1}, "charges_of_unlike_sites_e": {"Rh1": -0.59, "Rh2": -0.69}, "mean_basin_volumes_Å3": {"Sc": 9.8, "Rh": 17.0, "Zn": 11.6, "B": 7.4}}, "ground_state": {"method": "r²SCAN", "program": "our DFT code", "energy_above_hull_meV_per_atom": 0, "magnetic_order": "none"}, "run_times": {"this_property": ["Our DFT code, r²SCAN single point with Bader charges (20 atoms, 352 k-points): 21 s on 16 vCPUs (AMD EPYC)."]}}